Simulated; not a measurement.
{"formula": "La2SiO4(CN2)", "space_group": "P2_1/c", "property": "Seebeck coefficient against doping and temperature", "of": {"carriers": "holes"}, "method": {"name": "Boltzmann equation at a constant relaxation time, on HSE06's bands with spin–orbit coupling, as our own script fitted them to its levels and r²SCAN's", "program": "The DFT code and BoltzTraP2 26.3.1", "known_error": "In our only tests with gaps over 1 eV in r²SCAN, on three oxides and TiCoSb, whose gaps reach 2.2 eV, it fell short of all 14 measured coefficients, typically by a third."}, "notes": ["BoltzTraP2 interpolated the bands from 139 k-points that symmetry leaves distinct, and misses further points near the edges by about 3 meV.", "Each mass is that of one parabolic band with as many holes and the same conductivity or Seebeck coefficient.", "The values without an axis are for grains of all orientations side by side. In so low a symmetry the axes are the conductivity's principal ones, which are found anew at each doping and temperature.", "While one sign of carrier conducts, the coefficient depends on how the relaxation time changes with energy, and not on its length. The second set of values has scattering in proportion to the density of states, which in doped crystals missed measurements by more, nearly always falling short, and sometimes had the wrong sign.", "Doping only moves the Fermi level in the static crystal's bands, which is crude at 10²¹ per cm³. Phonon drag and polarons are left out, and whether the crystal can be so doped or so heated isn't calculated.", "The remaining notes are on the crystal's structure and ground state.", "The gap in r²SCAN is typically 20 to 30% too narrow, by our tests."], "caution": "Some of these results are doubtful; see the notes after them.", "structure": {"cell": {"a": 6.521, "b": 12.83, "c": 6.663, "beta": 105.29}, "sites": [["La", "4e", 0.0296, 0.1455, 0.3288], ["La", "4e", 0.4128, 0.5987, 0.7188], ["Si", "4e", 0.0919, 0.0994, 0.811], ["C", "4e", 0.4736, 0.6524, 0.2337], ["O", "4e", 0.0246, 0.6656, 0.5425], ["O", "4e", 0.1062, 0.5517, 0.8704], ["O", "4e", 0.222, 0.18, 0.7022], ["O", "4e", 0.2536, 0.007, 0.9122], ["N", "4e", 0.3708, 0.7048, 0.3266], ["N", "4e", 0.4261, 0.0982, 0.3593]], "relaxed_in": "r²SCAN", "starting_structure": "a calculated one from the Materials Project"}, "values": {"net_doping_per_cm3": [1e+18, 1e+19, 1e+20, 1e+21], "seebeck_coefficient_microvolt_per_K": {"300 K": [668, 470, 276, 100], "600 K": [749, 551, 354, 164], "900 K": [792, 594, 396, 202]}, "seebeck_coefficient_with_scattering_by_density_of_states_microvolt_per_K": {"300 K": [610, 413, 225, 72], "600 K": [706, 508, 312, 129], "900 K": [756, 557, 360, 170]}, "seebeck_coefficient_by_axis_microvolt_per_K": {"best conducting": {"300 K": [677, 479, 283, 98], "600 K": [748, 550, 352, 160], "900 K": [790, 592, 394, 200]}, "second": {"300 K": [657, 459, 265, 96], "600 K": [739, 540, 343, 154], "900 K": [810, 612, 414, 219]}, "third": {"300 K": [652, 454, 263, 117], "600 K": [767, 569, 373, 191], "900 K": [780, 581, 383, 189]}}, "conductivity_over_relaxation_time_1e18_per_ohm_m_s": {"300 K": [0.014, 0.14, 1.4, 12], "600 K": [0.011, 0.11, 1.1, 10], "900 K": [0.0098, 0.098, 0.97, 9.1]}, "conductivity_over_relaxation_time_by_axis_1e18_per_ohm_m_s": {"best conducting": {"300 K": [0.026, 0.26, 2.6, 23], "600 K": [0.022, 0.22, 2.1, 19], "900 K": [0.018, 0.18, 1.8, 17]}, "second": {"300 K": [0.009, 0.089, 0.86, 6.8], "600 K": [0.0067, 0.067, 0.66, 5.8], "900 K": [0.0055, 0.055, 0.55, 5.4]}, "third": {"300 K": [0.0071, 0.07, 0.67, 5.3], "600 K": [0.0059, 0.058, 0.58, 5.6], "900 K": [0.0055, 0.055, 0.54, 4.9]}}, "fermi_level_below_the_valence_band_top_eV": {"300 K": [-0.14, -0.08, -0.02, 0.08], "600 K": [-0.33, -0.21, -0.09, 0.05], "900 K": [-0.55, -0.37, -0.19, 0.01]}, "conductivity_mass_in_electron_masses": {"300 K": [2.0, 2.0, 2.1, 2.4], "600 K": [2.5, 2.5, 2.5, 2.7], "900 K": [2.9, 2.9, 2.9, 3.1]}, "seebeck_mass_in_electron_masses": {"300 K": [3.9, 3.9, 3.9, 3.6], "600 K": [3.6, 3.6, 3.6, 3.5], "900 K": [3.4, 3.4, 3.4, 3.3]}, "highest_power_factor_over_relaxation_time_1e10_W_per_m_K2_s": {"300 K": 14, "600 K": 28, "900 K": 37}, "doping_at_that_power_factor_per_cm3": {"300 K": 4e+20, "600 K": 1e+21, "900 K": 1e+21}, "seebeck_coefficient_at_that_power_factor_microvolt_per_K": {"300 K": 163, "600 K": 167, "900 K": 202}, "gap_of_these_bands_eV": 5.51}, "ground_state": {"method": "r²SCAN", "program": "dft", "energy_above_hull_meV_per_atom": 0, "magnetic_order": "none"}, "notes_on_the_results": {"notes": ["The bands are r²SCAN's, corrected by a fit to HSE06's own levels at 60 k-points. Near the edges the fit misses a point that is left out of it by about 21 meV, on average.", "The bands have a gap of 5.51 eV, against a gap of 4.28 eV in r²SCAN with spin–orbit coupling. HSE06 places f bands only roughly, so these results would be unreliable if the narrow f bands of La lay near a band edge, which this calculation doesn't tell.", "Within 0.3 eV of their top, the valence bands have maxima at a point near k = (0.45, 0, −0.4) (2 valleys), at the zone-boundary point k = (0.5, 0, 0) (one valley), at the zone-boundary point k = (0.5, 0, −0.5) (one valley, shared by 2 bands, 0.14 eV lower) and at the zone-boundary point k = (0.5, 0, −0.5) (one valley, shared by 2 bands, 0.26 eV lower). Here k is in the reciprocal axes of the conventional cell. Near the conduction band's bottom the fit misses one of HSE06's own levels by 104 meV. Valleys with a barrier of under 15 meV between them count as one.", "The highest power factor is sought among the dopings of 10¹⁷ to 10²¹ per cm³ that give the coefficient the carriers' own sign, and leave the Fermi level within 0.5 eV of the gap. At 900 K it is still rising at one of those limits."]}, "run_times": {"this_property": ["r²SCAN+SOC single point with band energies, 6 runs (40 atoms, 18 k-points): from 68 s (bands at 32 k-points) to 3.3 min (bands at 37 k-points) on 16 vCPUs, summing to 10 min.", "Gaussian-process model of a hybrid's correction to the bands, 5 runs: 2 to 4 s each on 4 vCPUs (Intel Xeon), summing to 14 s.", "HSE06+SOC single point with band energies, 9 runs (40 atoms, 10 k-points, bands at 6 k-points, light settings): 90 s to 2.2 min each on 32 vCPUs (AMD EPYC), summing to 18 min.", "BoltzTraP2, band interpolation and Boltzmann transport (40 atoms, 48 bands, 139 irreducible k-points): 6 s on 4 vCPUs (Intel Xeon).", "BoltzTraP2, band interpolation and search for valleys (40 atoms, 48 bands, 139 irreducible k-points): 2 s on 4 vCPUs (Intel Xeon).", "Together these used 12 vCPU-hours."]}}